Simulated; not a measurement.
{"step": "SiHI* → SiH* + I*", "face": "MnP-type RhSi(011)", "about": "Part of a network of reactions for the thermal atomic layer deposition of RhSi on itself. The slab was cut from the crystal at rev-vdW-DF2's lattice (a = 5.570, b = 3.107, c = 6.393 Å), and is 7.0 Å thick, with its lowest 50% of atoms held and Si outermost. In rev-vdW-DF2 it had the lowest surface energy of 38 endings of 9 low-index faces that aren't polar, each in its smallest cell, at chemical potentials midway between those of the film's equilibria with its two neighbouring solids. In rev-vdW-DF2's tests of this slab with Cl, CO and an adatom, a finer k-mesh than the energies' moved an energy of adsorption by up to 0.02 eV (1.2%), and more held layers by 0.05 eV (3.8%), where the percentages are of those energies' mean size. The film is taken to be this form of the crystal, though it may grow in another, or be amorphous.", "method": "Plane-wave PAW DFT in our DFT code. rev-vdW-DF2 made the structures and vibrations, from starts that learned potentials proposed, and r²SCAN+rVV10, optB88-vdW and RPBE are single points on those structures. optB88-vdW is close kin to rev-vdW-DF2, so their agreement shows little, and RPBE has no dispersion, so it binds large fragments too weakly. A star marks what is adsorbed. Each fragment is alone in its cell on a clean face, where a film that grows is crowded and rough. Energies are electronic, with no zero-point energy unless they say so. The slab is Rh48Si48, with its lowest 48 atoms held, in a cell of 1.58 nm² by 22.5 Å, with a dipole correction. Its k-mesh is 2×2 shifted for structures and 2×2 shifted for energies, which are extrapolated from a Gaussian smearing of 0.2 eV. Each energy had a search for lower electronic states. rev-vdW-DF2's also tested for a magnet, and the other methods have spin only where it found one. Wavenumbers are with the slab held still, so by the reduced mass the stretch of a bond to one of its atoms is too low, by up to about half where that atom is much the lighter. Reactants and products are each at their lowest found, and apart, from runs that aren't among those timed here. Atoms count as bonded within 1.22 times the sum of their covalent radii plus 0.1 Å, and hollows of different stacking aren't told apart.", "search": "The learned potential PET-MAD began 18 scans and 40 guesses with the bonds half made, and refined the lowest, which it also tried at 24 other places. Another learned potential climbed from 32 copies of the lowest tops. DFT tried 3 of the lowest paths, and a lower one may exist. Moves between sites and conformers are taken to be faster than the step. One calculator jumped between all these structures, which is the likely cause of any warning on its trajectory's energy.", "known_errors": ["Against 15 barriers of small molecules on Ru, Rh, Ir and NiAl, derived from measurements (three are those of functionals that match molecular beams, one of them RPBE), the mean absolute error was 0.41 eV (46% of the mean size) in rev-vdW-DF2, 0.50 (55%) in r²SCAN+rVV10, 0.35 (39%) in optB88-vdW and 0.16 (18%) in RPBE. On average rev-vdW-DF2 put the 7 from the gas 0.56 eV (77%) too low, the 5 splittings on the surface 0.29 eV (31%) too low and the 3 recombinations 0.28 eV (22%) too high. In rev-vdW-DF2, 29 differences between them of over 0.2 eV (0.87 on average) were 58% off, and 86% had the right sign. So rev-vdW-DF2 missed our pass mark (0.2 eV and 25%, with differences under 50% off and 85% right in sign). RPBE met it. Trends between faces are barely tested. No measured case had a halogen, a precursor or a large ligand, or was on Mo or a silicide.", "A random 162 steps were searched again on PET-MAD alone, about three times as hard and from another seed. In rev-vdW-DF2 its top was over 0.1 eV lower (about 14% of a typical barrier) in 24, and that much higher in 11. Only 10 of the lower ones were converged saddles that lead to the products, and those were at most 0.5 eV lower.", "As a test of the program alone, VASP made r²SCAN+rVV10 single points on the same structures for 1099 steps of smaller fragments without spin. Its barriers differed from our DFT code's by a mean 0.004 eV (0.6% of their mean size), and by at most 0.03."], "outcome": "The top is a saddle that was converged on DFT's forces, with a negative curvature along its mode. DFT relaxations from its two sides gave the structures before and after it. Those could stop at 0.05 eV/Å, so either may be a shelf and no true minimum.", "top_above_the_reactants_eV": {"rev-vdW-DF2": 0.28, "r²SCAN+rVV10": 0.3, "optB88-vdW": 0.3, "RPBE": 0.26, "range": "0.04 eV, 14% of their mean size (0.02 eV without RPBE)"}, "reaction_energy_eV": {"rev-vdW-DF2": 0.03, "r²SCAN+rVV10": 0.06, "optB88-vdW": 0.05, "RPBE": 0.07, "range": "0.04 eV, of values near zero (0.03 eV without RPBE)", "signs": "too near zero to tell"}, "rates": {"about": "By transition-state theory, at kT/h over the highest in free energy of the top and the two sides, with no tunnelling, diffusion or count of equivalent paths. Where two fragments meet, a constant is per site, and is to be multiplied by both coverages. The adsorbate's atoms vibrate harmonically on a rigid slab, with imaginary modes and those under 50 cm⁻¹ raised to that, which understates the entropy of what is loosely bound.", "°C": [200, 300, 400], "forward": {"rev-vdW-DF2_zero_point_change_to_the_top_eV": -0.03, "rev-vdW-DF2_prefactor_over_the_top_at_300_°C_per_s": "5.1e+12", "log10_rate_constant_per_s": {"rev-vdW-DF2": [10.0, 10.5, 10.8], "r²SCAN+rVV10": [9.7, 10.3, 10.7], "optB88-vdW": [9.8, 10.4, 10.7], "RPBE": [10.3, 10.7, 11.0], "range": [0.6, 0.4, 0.3], "range_without_RPBE": [0.3, 0.2, 0.1]}}, "backward": {"rev-vdW-DF2_zero_point_change_to_the_top_eV": -0.01, "rev-vdW-DF2_prefactor_over_the_top_at_300_°C_per_s": "4.3e+12", "log10_rate_constant_per_s": {"rev-vdW-DF2": [10.0, 10.4, 10.8], "r²SCAN+rVV10": [10.1, 10.6, 10.9], "optB88-vdW": [10.1, 10.6, 10.9], "RPBE": [10.8, 11.1, 11.4], "range": [0.8, 0.7, 0.6], "range_without_RPBE": [0.1, 0.2, 0.1]}}}, "in_rev-vdW-DF2": {"apart": {"SiHI*": "Si to 2 Rh; I to 1 Si", "I*": "I to 2 Rh and 1 Si", "SiH*": "Si to 4 Rh and 2 Si"}, "along_the_path": {"before": {"eV_against_the_top_on_the_structures_mesh": -0.28, "parting_Si1–I3_Å": 2.65, "bonded": "Si to 2 Rh; I to 1 Si"}, "top": {"eV_against_the_top_on_the_structures_mesh": 0.0, "parting_Si1–I3_Å": 3.33, "bonded": "Si to 2 Rh and 2 Si; I to 1 Si"}, "after": {"eV_against_the_top_on_the_structures_mesh": -0.31, "parting_Si1–I3_Å": 4.39, "bonded": "Si to 3 Rh and 2 Si; I to 1 Si"}}, "at_the_top": {"bonds_to_the_slab_Å": {"Si1–Rh(s)": [2.27, 2.35], "Si1–Si(s)": [2.73, 2.92], "I3–Si(s)": [2.58]}, "own_bonds_Å": {"Si1–H2": 1.5}, "bader_charge_e": 0.24, "bader_charges_e": {"Si1": 1.28, "H2": -0.6, "I3": -0.44}, "work_function_eV": {"clean": 4.84, "with_it": 4.85}, "d_band_centre_of_the_bonded_atoms_when_clean_eV": -2.06, "largest_move_of_a_slab_atom_Å": 0.22, "wavenumbers_cm-1": "135i 30 37 121 236 345 366 481 2115", "structure_Å": "Si1 0.00 0.00 1.00; H2 0.36 0.65 2.30; I3 0.06 -2.88 2.68; Si(s) 0.18 1.11 -1.49; Rh(s) 0.78 -1.15 -0.80; Rh(s) -1.82 -0.15 -0.47; Si(s) -1.64 2.21 0.02; Si(s) 0.53 -3.43 0.21"}}, "run_times": ["a search for a fragment's poses with the learned potential PET-MAD (99 atoms): 205 s on 16 vCPUs (Intel Xeon).", "a search for a step's saddles with the learned potential PET-MAD (99 atoms): 579 s on 16 vCPUs (Intel Xeon).", "rev-vdW-DF2 search for a saddle and its ends in our DFT code, with the learned potential PET-MAD choosing the steps (99 atoms): 2,277 s on 16 vCPUs (Intel Xeon).", "rev-vdW-DF2 relaxation of a slab in our DFT code (96 atoms): 34 s on 16 vCPUs (AMD EPYC).", "rev-vdW-DF2 single point on a slab in our DFT code, with a search for lower electronic states, 3 runs (96 to 99 atoms): 20 to 276 s each on 16 vCPUs (AMD EPYC).", "r²SCAN+rVV10 single point on a slab in our DFT code, with a search for lower electronic states, 2 runs (96 to 99 atoms): 98 to 178 s each on 16 vCPUs (AMD EPYC).", "optB88-vdW single point on a slab in our DFT code, with a search for lower electronic states, 2 runs (96 to 99 atoms): 34 to 42 s each on 16 vCPUs (AMD EPYC).", "RPBE single point on a slab in our DFT code, with a search for lower electronic states, 2 runs (96 to 99 atoms): 19 to 38 s each on 16 vCPUs (AMD EPYC).", "searches for saddles and their ends with a learned potential, and not DFT (99 atoms): 16 s on one shared H100.", "rev-vdW-DF2 force constants of an adsorbate by finite differences in our DFT code (99 atoms): 343 s on 16 vCPUs (AMD EPYC)."]}